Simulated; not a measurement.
{"material": "amorphous SiO₂/largely crystalline HfO₂ with an oxide layer of B, at 3.6×10¹⁴ cations/cm²", "family": "thinner and thicker dipole layers between amorphous silica and largely crystalline hafnia", "design": {"dopant": "B", "codopant": null, "share": 50, "cations": 4}, "added_cations_1e14_per_cm2": {"B": 3.63}, "method": "Learned potentials made this structure. NEP89 quenched the two films, and PET-MAD relaxed them, and then, with every mass set to 25 u, melted the middle of the stack at 5000 K, held it at 3200 K for 4.5 ps, cooled it to 1400 K in 9 ps and then to 100 K, and relaxed it. r²SCAN at 500 eV (PAW, Γ point, dipole correction) then relaxed it for up to 12 steps, towards 0.12 eV/Å. Atoms tagged 0 stayed where the potentials put them, and those tagged 2 moved as one body. The undoped stacks' and crystalline oxides' values were calculated beforehand in the DFT code, with the same PAW files. A threshold shift is the vacuum step of a blank, which is the same stack with a layer of HfO₂, less this stack's. The blank's layer has as many cations as this one. What HSE06 adds to the blank is taken from a blank with eight. No cell was tested for whether bonds still join the silica to the hafnia.", "check_against_measurements": "At this dose the method failed its check. With La, Al and Y, mean shifts from the blank were 0.165 V off, where predicting no shift gives 0.166, though the three came out in the measured order. From the stack with no layer, which wasn't the check's zero, they were 0.05 V off. The measured values were interpolated or scaled from other doses, and the other elements and quantities are unchecked at this one. No measured shift was compared for B.", "limits": "There is no silicon channel, gate metal or fixed charge, and the layer was put at the interface by hand. The potentials have no explicit long-range electrostatics. PET-MAD's energies favour large dipoles more than r²SCAN's do, so it probably exaggerates differences between layers. The slab's free faces can set its gap. The melt's height is fixed by an assumed volume for each oxide, which the added thickness mostly repeats.", "note": "This is one small glass. Its step scatters from glass to glass by 0.6 to 1.2 V, depending on the layer, so only the mean of many is a prediction. A state's shares are as the DFT code divides it among the atoms, and another division would give other shares.", "zero_of_the_shifts": "The blank only adds HfO₂ to HfO₂, which should shift nothing, yet its vacuum step lies 0.21 ± 0.05 V from that of the stack with no layer, for an unknown cause. So the zero of these shifts is unsure by about that much, and those from the blank were mostly more negative than the measured ones. This layer's mean shift is negative from the blank and positive from the stack with no layer, so the calculation doesn't show which way it moves a threshold.", "threshold_shift_of_all_cells_V": {"mean": -0.098, "standard_error": 0.08, "cells": 127, "mean_from_the_stack_with_no_layer": 0.111}, "r2SCAN": {"vacuum_step_hafnia_less_silica_eV": -1.172, "slab_gap_eV": 3.872, "highest_filled_state_shares": {"Si": 0.0, "O": 0.94, "Hf": 0.06, "B": 0.0}, "lowest_empty_state_shares": {"Si": 0.0, "O": 0.4, "Hf": 0.6, "B": 0.0}, "threshold_shift_V": -0.185, "largest_force_left_eV_per_angstrom": 0.103, "dopants": {"B": {"effective_coordination_number": 2.98, "oxygen_bond_angstrom": 1.377, "share_of_its_oxygens_on_Si": 0.58, "share_of_its_oxygens_on_Hf": 0.5}}, "Si_O_Si_bridges": 41, "oxygens_on_one_Si": 14, "O_O_bonds": 0}, "structure_from_the_learned_potentials": {"cell_angstrom": [10.5, 10.5, 28.0], "elements": "Si Si O O O O Si Si O Si Si Si O O Si O O O O O Si Si Si O Si Si O O Si Si O Si O O O O O Si Si O O O O O O O O O O O Si O Si O O O Si O O O Si O O O O O O O O Si Si O O O O O O O O Hf Hf O Hf Hf O O Hf O O Hf Hf O O O Hf O O O O O O O Hf O O Hf Hf Hf Hf O O Hf Hf O O O Hf Hf O O O O O O Hf O O Hf Hf O O O O Hf O O Hf O O O Hf O Hf O O O B B B O O O B O", "tags": "0101000101110111110101010110000011101111000110111011010110100001100110101222221122222221122112121212111111122221122122211121221212122111112211111111111111", "positions_angstrom": [[0.085, 1.847, 6.459], [1.099, 8.169, 9.487], [5.733, 1.923, 9.121], [1.329, 4.395, 11.368], [9.48, 2.924, 5.827], [9.494, 8.159, 6.398], [8.336, 3.964, 6.454], [9.365, 10.032, 14.018], [6.788, 7.422, 6.169], [2.881, 4.001, 11.229], [6.873, 1.497, 10.215], [3.419, 1.193, 12.31], [6.843, 3.628, 5.88], [3.743, 8.704, 12.529], [3.382, 9.143, 11.02], [3.775, 5.233, 11.759], [4.914, 1.263, 12.901], [10.474, 0.727, 14.104], [8.656, 5.58, 6.35], [7.097, 8.284, 12.36], [0.212, 9.227, 6.75], [0.036, 3.444, 11.664], [4.4, 2.756, 8.726], [9.517, 3.958, 12.807], [8.275, 7.118, 6.83], [8.845, 7.401, 9.886], [1.774, 8.913, 10.765], [4.267, 8.167, 5.387], [3.259, 9.254, 6.138], [3.869, 7.798, 8.506], [1.657, 8.867, 6.026], [5.261, 3.991, 6.141], [5.331, 3.956, 13.045], [8.178, 6.372, 10.941], [10.122, 8.605, 13.904], [4.216, 2.88, 5.516], [3.535, 0.272, 10.973], [5.997, 2.481, 12.941], [7.34, 6.684, 12.304], [3.474, 3.502, 9.808], [1.594, 2.156, 5.91], [10.28, 0.24, 6.263], [2.362, 7.375, 8.934], [4.382, 8.33, 9.987], [2.166, 0.639, 13.231], [8.092, 7.309, 8.451], [6.675, 10.478, 10.774], [3.04, 2.724, 12.159], [8.32, 1.562, 9.497], [3.715, 9.208, 7.708], [9.36, 5.044, 13.997], [8.727, 8.919, 10.444], [5.203, 6.975, 6.066], [5.873, 6.079, 12.157], [8.313, 3.641, 8.035], [6.846, 2.26, 14.273], [7.732, 9.537, 11.562], [0.012, 2.103, 8.06], [10.43, 7.1, 9.805], [4.516, 6.73, 7.506], [3.172, 1.799, 6.186], [5.078, 5.465, 5.441], [3.427, 1.845, 7.798], [8.49, 10.398, 12.698], [9.819, 3.507, 10.228], [3.462, 0.288, 5.63], [4.916, 3.97, 7.753], [4.57, 8.193, 17.047], [6.797, 2.474, 11.514], [9.313, 2.744, 8.928], [3.951, 8.68, 14.114], [0.502, 9.185, 8.368], [8.394, 9.95, 15.373], [4.369, 4.263, 20.8], [1.892, 2.507, 22.558], [4.701, 6.012, 22.612], [9.951, 2.505, 22.612], [1.892, 6.01, 22.558], [2.919, 0.211, 16.704], [7.87, 5.832, 16.763], [3.258, 9.509, 21.085], [7.141, 9.511, 22.556], [5.846, 7.758, 22.186], [0.595, 4.255, 22.187], [4.369, 0.76, 20.801], [1.841, 7.76, 20.599], [0.594, 7.756, 22.186], [5.385, 8.061, 14.51], [3.721, 2.004, 15.515], [0.597, 0.756, 22.188], [8.509, 9.508, 21.084], [3.489, 4.525, 17.167], [6.49, 6.13, 18.402], [9.621, 0.757, 20.8], [2.614, 2.534, 17.148], [7.091, 7.756, 20.599], [5.768, 0.64, 16.723], [1.892, 9.508, 22.558], [0.624, 9.036, 16.428], [7.143, 6.011, 22.559], [8.906, 4.498, 15.473], [3.937, 9.528, 19.035], [5.219, 4.556, 18.395], [3.479, 2.228, 18.872], [4.052, 6.134, 19.08], [2.503, 8.8, 17.376], [9.804, 3.367, 17.426], [3.258, 6.012, 21.085], [5.844, 0.758, 22.187], [4.7, 9.509, 22.612], [7.139, 2.508, 22.556], [0.723, 7.418, 15.078], [9.184, 8.892, 16.933], [9.952, 6.006, 22.61], [1.841, 4.259, 20.602], [9.63, 6.996, 16.379], [8.508, 2.506, 21.086], [8.508, 6.007, 21.084], [4.698, 2.512, 22.613], [6.457, 9.502, 18.495], [9.481, 2.38, 19.112], [1.397, 9.539, 18.763], [9.619, 4.254, 20.801], [0.785, 1.753, 17.416], [3.258, 2.511, 21.084], [7.091, 0.758, 20.6], [5.994, 2.593, 18.388], [5.843, 4.26, 22.188], [6.68, 2.438, 16.229], [7.089, 4.26, 20.602], [6.281, 4.425, 16.565], [1.841, 0.761, 20.6], [9.62, 7.758, 20.798], [5.382, 7.788, 18.89], [7.361, 7.859, 16.678], [8.907, 4.994, 18.162], [5.411, 0.66, 18.8], [1.26, 4.231, 16.97], [4.37, 7.761, 20.798], [9.951, 9.506, 22.611], [0.239, 0.602, 18.978], [8.496, 2.132, 16.647], [6.004, 9.175, 16.052], [2.02, 6.568, 16.908], [4.271, 10.181, 14.828], [9.208, 9.788, 18.727], [2.249, 5.241, 17.044], [0.865, 1.116, 13.139], [5.009, 5.068, 12.333], [2.639, 8.14, 14.878], [0.296, 5.758, 14.12], [0.485, 1.94, 12.103], [3.645, 0.64, 15.622], [8.137, 6.08, 13.59]]}, "structure_after_r2SCAN": {"cell_angstrom": [10.5, 10.5, 28.0], "elements": "Si Si O O O O Si Si O Si Si Si O O Si O O O O O Si Si Si O Si Si O O Si Si O Si O O O O O Si Si O O O O O O O O O O O Si O Si O O O Si O O O Si O O O O O O O O Si Si O O O O O O O O Hf Hf O Hf Hf O O Hf O O Hf Hf O O O Hf O O O O O O O Hf O O Hf Hf Hf Hf O O Hf Hf O O O Hf Hf O O O O O O Hf O O Hf Hf O O O O Hf O O Hf O O O Hf O Hf O O O B B B O O O B O", "tags": "0101000101110111110101010110000011101111000110111011010110100001100110101222221122222221122112121212111111122221122122211121221212122111112211111111111111", "positions_angstrom": [[0.085, 1.847, 6.459], [1.119, 8.193, 9.496], [5.733, 1.923, 9.121], [1.395, 4.455, 11.322], [9.48, 2.924, 5.827], [9.494, 8.159, 6.398], [8.336, 3.964, 6.454], [9.517, 10.086, 13.948], [6.788, 7.422, 6.169], [2.95, 4.062, 11.235], [6.89, 1.519, 10.205], [3.491, 1.276, 12.274], [6.843, 3.628, 5.88], [3.832, 8.834, 12.507], [3.42, 9.222, 10.992], [3.873, 5.286, 11.737], [5.0, 1.33, 12.824], [10.571, 0.819, 14.085], [8.656, 5.58, 6.35], [7.231, 8.354, 12.388], [0.212, 9.227, 6.75], [0.11, 3.495, 11.632], [4.4, 2.756, 8.726], [9.64, 4.039, 12.799], [8.275, 7.118, 6.83], [8.868, 7.422, 9.871], [1.816, 8.956, 10.754], [4.267, 8.167, 5.387], [3.259, 9.254, 6.138], [3.869, 7.798, 8.506], [1.657, 8.867, 6.026], [5.261, 3.991, 6.141], [5.432, 4.009, 13.031], [8.204, 6.412, 10.942], [10.326, 8.692, 13.854], [4.216, 2.88, 5.516], [3.549, 0.357, 10.927], [6.095, 2.536, 12.919], [7.427, 6.748, 12.331], [3.511, 3.504, 9.828], [1.594, 2.156, 5.91], [10.28, 0.24, 6.263], [2.362, 7.375, 8.934], [4.392, 8.361, 9.974], [2.268, 0.722, 13.235], [8.092, 7.309, 8.451], [6.71, 10.512, 10.804], [3.108, 2.818, 12.209], [8.333, 1.553, 9.478], [3.715, 9.208, 7.708], [9.525, 5.148, 13.973], [8.753, 8.956, 10.379], [5.203, 6.975, 6.066], [5.946, 6.167, 12.241], [8.313, 3.641, 8.035], [6.948, 2.282, 14.241], [7.821, 9.591, 11.534], [0.012, 2.103, 8.06], [10.456, 7.12, 9.826], [4.516, 6.73, 7.506], [3.172, 1.799, 6.186], [5.078, 5.465, 5.441], [3.427, 1.845, 7.798], [8.656, 10.449, 12.619], [9.85, 3.51, 10.218], [3.462, 0.288, 5.63], [4.916, 3.97, 7.753], [4.887, 8.344, 17.015], [6.873, 2.531, 11.479], [9.313, 2.744, 8.928], [4.122, 8.8, 14.076], [0.502, 9.185, 8.368], [8.526, 9.959, 15.289], [4.66, 4.359, 20.788], [2.183, 2.604, 22.546], [4.992, 6.109, 22.6], [10.242, 2.602, 22.601], [2.183, 6.106, 22.547], [3.165, 0.334, 16.633], [8.101, 5.913, 16.777], [3.549, 9.606, 21.073], [7.432, 9.608, 22.545], [6.137, 7.855, 22.175], [0.886, 4.351, 22.176], [4.66, 0.857, 20.789], [2.132, 7.857, 20.588], [0.885, 7.853, 22.175], [5.533, 8.102, 14.419], [4.193, 2.106, 15.6], [0.888, 0.852, 22.176], [8.8, 9.605, 21.073], [3.709, 4.627, 17.11], [6.741, 6.183, 18.406], [9.912, 0.854, 20.788], [2.858, 2.628, 17.123], [7.382, 7.852, 20.588], [6.082, 0.574, 16.752], [2.183, 9.604, 22.546], [0.836, 9.126, 16.394], [7.434, 6.108, 22.548], [9.118, 4.594, 15.451], [4.185, 9.623, 18.992], [5.42, 4.655, 18.359], [3.605, 2.378, 18.875], [4.294, 6.238, 19.051], [2.779, 8.911, 17.316], [10.009, 3.412, 17.368], [3.548, 6.108, 21.074], [6.135, 0.855, 22.176], [4.991, 9.605, 22.6], [7.43, 2.604, 22.545], [0.924, 7.506, 15.052], [9.418, 9.011, 16.912], [10.243, 6.103, 22.598], [2.132, 4.356, 20.59], [9.824, 7.113, 16.331], [8.799, 2.602, 21.074], [8.799, 6.103, 21.073], [4.989, 2.609, 22.601], [6.762, 9.583, 18.79], [9.73, 2.469, 19.075], [1.672, 9.652, 18.695], [9.91, 4.351, 20.789], [1.018, 1.833, 17.359], [3.549, 2.608, 21.073], [7.382, 0.855, 20.589], [6.123, 2.656, 18.328], [6.134, 4.357, 22.177], [6.798, 2.494, 16.212], [7.379, 4.357, 20.59], [6.507, 4.508, 16.549], [2.132, 0.858, 20.588], [9.91, 7.854, 20.786], [5.69, 7.881, 18.859], [7.566, 7.984, 16.791], [9.176, 5.069, 18.12], [5.684, 0.678, 18.812], [1.48, 4.308, 16.914], [4.661, 7.857, 20.787], [10.242, 9.603, 22.6], [0.535, 0.716, 18.967], [8.63, 2.226, 16.617], [6.298, 9.215, 15.871], [2.236, 6.647, 16.827], [4.549, 10.283, 14.782], [9.505, 9.904, 18.689], [2.462, 5.32, 16.975], [0.969, 1.197, 13.122], [5.099, 5.131, 12.341], [2.843, 8.299, 14.904], [0.46, 5.875, 14.055], [0.588, 2.0, 12.073], [3.996, 0.747, 15.629], [8.278, 6.173, 13.595]]}, "run_times": ["melt and quench of 2 cells with the learned potential PET-MAD, 64 runs (154 atoms): 2,157 to 5,452 s each on 4 vCPUs (AMD EPYC, Intel Xeon).", "r²SCAN relaxation, 128 runs (154 atoms): 102 to 802 s each on 16 vCPUs (AMD EPYC, Intel Xeon).", "HSE06 single point, 4 runs (154 atoms): 323 to 417 s each on 16 vCPUs (AMD EPYC)."]}